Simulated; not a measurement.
{"formula": "MoO2", "space_group": "P2_1/c", "property": "relaxed structure and ground state", "method": {"name": "PBE+D3", "program": "dft", "in_general": "The crystal is relaxed with density functional theory in a plane-wave PAW code, using PBE+D3, with spin. That is PBE, a GGA functional, with the D3(BJ) correction for dispersion forces. DFT starts from a learned potential's guess (PET-MAD or PET-OMat) where that lies near the starting structure, and from the starting structure too where the guess goes far. A few collinear magnetic orders are tried wherever a moment survives, and the relaxation keeps the starting symmetry unless such an order lowers it. All this is at 0 K, for perfectly ordered crystals, without zero-point energy, spin–orbit coupling or a Hubbard U."}, "structure": {"cell": {"a": 5.55, "b": 4.877, "c": 5.641, "beta": 120.17}, "sites": [["Mo", "4e", 0.231, 0.0071, 0.215], ["O", "4e", 0.1118, 0.7178, 0.3779], ["O", "4e", 0.3909, 0.1974, 0.593]], "relaxed_in": "PBE+D3", "starting_structure": "a calculated one from the Materials Project", "before_relaxation": {"space_group": "P2_1/c", "cell": {"a": 5.541, "b": 4.869, "c": 5.641, "beta": 120.18}, "sites": [["Mo", "4e", 0.2299, 0.0078, 0.2132], ["O", "4e", 0.1118, 0.719, 0.3777], ["O", "4e", 0.3906, 0.1979, 0.5917]]}}, "values": {"volume_Å3_per_atom": 11.0, "density_g_per_cm3": 6.44, "formation_energy_eV_per_atom": -1.93, "band_gap_eV": 0.0, "magnetic_order": "none"}, "notes_on_the_results": {"notes": ["Relaxed MoO₂: space group P2_1/c, 12 atoms in the primitive cell, 11.00 Å³ per atom, 6.44 g/cm³", "Neighbours: Mo has 6 O at 1.97 to 2.07 Å and 1 Mo at 2.49 Å [MoO₆ octahedron, angles 83 to 103°]. O1 has 3 Mo (1 at 1.97, 1 at 1.99 and 1 at 2.00 Å). O2 has 3 Mo (1 at 1.99 and 2 at 2.07 Å).", "Formation energy: −1.930 eV per atom, from bcc Mo (space group Im-3m) and O₂ molecules.", "Magnetism: no moments. No lower state came from starting with parallel or opposed spins.", "Band gap (PBE+D3): none, so it is a metal. Its electrons could fill whole bands, but these overlap the next by at least 1.04 eV. The density of states at the Fermi level, averaged over about 0.1 eV, is 0.18 per eV per atom."]}, "run_times": {"this_calculation": ["PBE+D3 single point, 10 runs: from 5 s (12 atoms, 120 k-points, light settings) to 27 s (12 atoms, 120 k-points, spin-polarised, light settings) on 4 vCPUs, summing to 2.2 min.", "PBE+D3 single point (12 atoms, 672 k-points): 6 s on 16 vCPUs (AMD EPYC).", "PBE+D3 relaxation (12 atoms, 288 k-points, 7 steps): 6 s on 16 vCPUs (AMD EPYC).", "PBE+D3 single point with band energies (12 atoms, 320 k-points, bands at 442 k-points): 7 s on 16 vCPUs (AMD EPYC).", "s-dftd3, D3 dispersion energies at several volumes (12 atoms): 1 s on 4 vCPUs (AMD EPYC).", "Together these used 14 vCPU-minutes."]}}